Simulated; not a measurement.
{"formula": "K3FeV2O8", "space_group": "P-3m1", "property": "magnetocrystalline anisotropy and orbital moments", "method": {"name": "r²SCAN with spin–orbit coupling, in the projected form, by second variation", "program": "dft", "known_error": "On insulators with first-row d³ or high-spin d⁵ ions in our tests, it missed the measured anisotropy by up to 0.35 meV per magnetic atom. On eight of those in the DFT code, second variation missed by up to 0.13 meV, which was half of that crystal's measured value, and gave the wrong sign for one with a tiny anisotropy. r²SCAN has no unique form for spins that can tilt. On 60 random magnets with small cells, in the DFT code but with older PAW data and coarser k-meshes, the spin–orbit part in its multicollinear form, which we trust less, differed from the projected form's by a median of 21%, and had the other sign for 6. In the projected form, second variation came within 10% of self-consistent runs for 56 of the 58 of those that had both."}, "notes": ["These values belong to the calculated collinear order, which may well not be the real one, and another order would have others.", "The anisotropy is for 0 K, and includes the dipolar energy. We haven't tested the orbital moments against measurements.", "An element's sites are numbered as they come in the structure.", "The remaining notes are on the crystal's structure and ground state.", "In our tests on oxides, the gap in r²SCAN with a U missed measured ones by 0.5 eV on average, and was about as often too wide as too narrow.", "r²SCAN+U can choose the wrong magnetic order, or give one to a crystal that really has none."], "caution": "Some of these results are doubtful; see the notes after them.", "structure": {"cell": {"a": 5.654, "c": 7.372}, "sites": [["K", "1a", 0, 0, 0], ["K", "2d", "1/3", "2/3", 0.3154], ["Fe", "1b", 0, 0, 0.5], ["V", "2d", "1/3", "2/3", 0.7437], ["O", "2d", "1/3", "2/3", 0.967], ["O", "6i", 0.1671, 0.8329, 0.662]], "relaxed_in": "r²SCAN+U (U = 2.5 eV on Fe and 1 eV on V)", "starting_structure": "a guess, made by putting other elements into another crystal's structure, and relaxing or resizing it with learned potentials"}, "values": {"anisotropy_constant_MJ_per_m3": -0.054, "anisotropy_energy_meV_per_magnetic_atom": -0.069, "easy_plane_at_right_angles_to": "c", "direction_is_clear_of_the_known_error": false, "field_that_turns_it_out_of_the_plane_T": 0.48, "spin_magnetisation_T": 0.29, "orbital_moments_μB": {"spins along c": {"Fe": 0.013}, "spins along a": {"Fe": 0.013}}}, "ground_state": {"method": "r²SCAN+U", "program": "dft", "energy_above_hull_meV_per_atom": 0, "magnetic_order": "ferromagnetic", "kind_of_order_is_decided_in_this_method": false}, "notes_on_the_results": {"notes": ["Spin–orbit coupling is added to the collinear state by second variation. In r²SCAN the spin moments within atomic spheres are Fe 3.96, V 0.05, O2 0.09 μB. This calculation leaves out the U, so its moments and gap differ from the ground state's. Without spin–orbit coupling, and on a rough k-mesh, the gap is about 1.9 eV.", "The spins come out lying in the plane at right angles to c. Along c they cost 0.069 meV per magnetic atom more, so K = −0.054 MJ/m³. In our tests on insulators semilocal functionals have missed by as much as this K, so which direction is easiest is in some doubt.", "In meV per magnetic atom, the energy along a less that along c is made of −0.052 from spin–orbit coupling in second variation and −0.017 from the dipolar fields between the atoms (without a sample's shape). Half the change in each element's spin–orbit energy is K −0.002, Fe −0.022, V −0.021, O −0.007. That splits what two elements cause together equally between them, and would add up to the first part if second order were exact.", "Orbital moments are means over a site's atoms, projected on orthogonalised (Löwdin) atomic orbitals, in second variation, and positive where parallel to the atom's spin.", "As a magnet it has no easy axis, and so no magnetic hardness.", "The dipolar part is summed over the spin density of the run without spin–orbit coupling. It leaves out each atom's field on itself, taking an atom to be all the points that lie nearest to it. With touching spheres as the atoms, it would be −0.018 meV per magnetic atom, in place of −0.017.", "In its projected form, r²SCAN sees the spin density only along the direction that is being tested, so a tilt of the spins away from that direction has no exchange field.", "The finest k-mesh has 384 points, with a smearing of 0.05 eV. The directions are compared by their free energies at that smearing. The PAW data and the cutoff, of 594 eV, are the defaults of the DFT code.", "The remaining notes are on the crystal's structure and ground state.", "The magnetic order is undecided, since the lowest states are too close to rank with confidence.", "The gap depends on the order: in r²SCAN+U and on the same k-points, another state, with opposed spins and no net moment, has a gap that is 0.17 eV wider."]}, "run_times": {"this_property": ["r²SCAN single point (14 atoms, 48 k-points, spin-polarised): 24 s on 4 vCPUs (Intel Xeon).", "NumPy and SciPy, dipolar sum over the spin density: 21 s on 4 vCPUs (Intel Xeon).", "r²SCAN single point with force-theorem magnetic anisotropy, continued from the converged state (14 atoms, 48 k-points, 384-point k-mesh for the non-self-consistent bands, spin-polarised): 2.5 min on 4 vCPUs (Intel Xeon).", "Together these used 13 vCPU-minutes."]}}